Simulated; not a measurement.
{"formula": "Gd2Si0.125Ge0.875O5", "space_group": "P2_1/c", "property": "random alloy", "of": {"alloy": "Gd2Si1-xGexO5", "x": 0.875}, "method": {"name": "r²SCAN on a special quasirandom cell of 128 atoms, at 0 K and without the entropy of mixing; the gap is HSE06's without spin–orbit coupling, from that cell's highest filled level to its lowest empty one", "program": "The DFT code, and icet 4.0 for the arrangement", "known_error": "In our tests on crystals other than halides to which it gave 4 to 6 eV, HSE06 missed 14 measured band gaps by 0.4 eV on average, nearly always too narrow, and 28 edges of absorption by as much, either way."}, "notes": ["The gap is that of one small arrangement, whose outermost levels may lie on a few atoms, so it can differ in a larger cell.", "In our tests two codes' mixing energies differed by up to 1.3 meV per atom, which here would be 0.10 eV in the interaction parameter.", "r²SCAN can choose the wrong magnetic order for an end member, or give one to a crystal that really has none.", "The cell holds only 2 Si atoms, so it is a rough stand-in for a random alloy.", "The distances are means over each shared site's 4 nearest atoms."], "structure": {"cell": {"a": 9.31, "b": 7.072, "c": 6.837, "beta": 105.25}, "sites": [["Gd", "4e", 0.0257, 0.127, 0.2316], ["Gd", "4e", 0.3686, 0.1358, 0.0479], [{"Si": 0.125, "Ge": 0.875}, "4e", 0.3015, 0.5906, 0.0242], ["O", "4e", 0.1106, 0.6346, 0.9927], ["O", "4e", 0.111, 0.1172, 0.9347], ["O", "4e", 0.2859, 0.0806, 0.3301], ["O", "4e", 0.3883, 0.058, 0.7212], ["O", "4e", 0.3911, 0.7059, 0.4972]], "relaxed_in": "r²SCAN", "starting_structure": "one between the relaxed Gd2SiO5 and Gd2GeO5, both begun in the structure of Gd2SiO5, which is a calculated one from the Materials Project"}, "values": {"band_gap_eV": 5.72, "mixing_energy_meV_per_atom": 1.8, "interaction_parameter_eV_per_shared_site": 0.134, "formation_energy_eV_per_atom": -3.152, "net_spin_moment_μB_per_atom": 0.0, "mean_sizes_of_spin_moments_in_atomic_spheres_μB": {"Gd": 6.86}, "density_g_per_cm3": 7.06, "volume_Å3_per_atom": 13.57, "volume_above_vegards_law_percent": 0.0, "mean_nearest_neighbour_distances_Å": {"Si–O": 1.64, "Ge–O": 1.76}}, "ground_state": {"method": "r²SCAN", "program": "dft", "energy_above_hull_meV_per_atom": 2}, "notes_on_the_results": {"notes": ["Gd2GeO5 keeps this space group, but differs much from Gd2SiO5 in its atoms' places or its cell's shape, and the mixing energy and Vegard's law are taken from that form.", "The cell's spins were started in the antiferromagnetic order that was found for Gd2GeO5. No other start was tried, so a lower state may exist, and a real alloy's spins may be disordered. The mixing energy is taken from each end member's own lowest state, which for Gd2SiO5 is antiferromagnetic.", "The structure is the supercell's average, in Gd2SiO5's symmetry, and the atoms lie up to 0.20 Å from its sites. A learned potential took the relaxation's first steps, and DFT finished it.", "The formation energy is relative to ferromagnetic hcp Gd, diamond Ge, diamond Si and O₂ molecules."]}, "run_times": {"this_property": ["The learned potential PET-OMat, first guess at the structure, which DFT may not use, 2 runs (32 atoms): 11 to 14 s each on 4 vCPUs (AMD EPYC).", "r²SCAN single point, 56 runs (spin-polarised): from 9 s (32 atoms, 24 k-points) to 81 s (32 atoms, 96 k-points) on 16 vCPUs, summing to 17 min.", "r²SCAN relaxation (32 atoms, 24 k-points, spin-polarised, 7 steps): 25 s on 16 vCPUs (AMD EPYC).", "r²SCAN single point with band energies, 2 runs (32 atoms, 96 k-points, spin-polarised): 60 s (bands at 26 k-points) and 1.7 min (bands at 85 k-points) on 16 vCPUs (AMD EPYC).", "r²SCAN single point, 58 runs (spin-polarised): from 11 s (32 atoms, 24 k-points, light settings) to 9.1 min (128 atoms, 3×3×3 k-mesh) on 16 vCPUs (Intel Xeon), summing to 35 min.", "r²SCAN relaxation, 4 runs (spin-polarised): from 17 s (32 atoms, 24 k-points, 2 steps) to 12 min (128 atoms, 8 k-points, 7 steps) on 16 vCPUs (Intel Xeon), summing to 14 min.", "r²SCAN single point with band energies, 5 runs (spin-polarised): from 92 s (32 atoms, 90 k-points, bands at 5 k-points) to 24 min (128 atoms, 3×3×3 k-mesh, bands at 32 k-points) on 16 vCPUs (Intel Xeon), summing to 53 min.", "The learned potential PET-OMat, relaxations of the shaken end members, with the choice of their supercell (128 atoms): 54 s on 4 vCPUs (Intel Xeon).", "icet and the learned potential PET-OMat, search for a special quasirandom structure, and its relaxation to start DFT from (128 atoms): 48 s on 4 vCPUs (Intel Xeon).", "HSE06 single point (128 atoms, 4 k-points, spin-polarised): 4.9 min on 32 vCPUs (Intel Xeon).", "Together these used 35 vCPU-hours.", "Its runs, timed or not, include those on its pure end members."]}}